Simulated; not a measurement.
{"formula": "NbRu", "space_group": "P4/mmm", "property": "surface energy and work function", "of": {"face": "(0 0 1)", "terminations": ["Nb, with Ru at 1.52 Å beneath it as cut", "Ru, with Nb at 1.52 Å beneath it as cut"]}, "method": {"name": "r²SCAN on a slab", "program": "dft", "known_error": "In our r²SCAN tests on four faces of Fe and Ni, work functions were 0.25 to 1.0 eV too low, and Fe's mean surface energy matched measurement; other magnets' are untested."}, "notes": ["The slab was started in the crystal's magnetic order, and no other was tried at the face.", "The surface stress is rough: in our test on one face of a metal, it went from 0.8 to 1.9 N/m with the mesh and the thickness.", "The moments are sizes, for each element's outermost atoms, however deep those lie. Each is within a sphere whose radius is about 0.4 of its atom's shortest bond, so a change in that bond at the face changes the value by that alone.", "The cut breaks 38.6 Nb–Ru (2.74 Å), 9.6 Nb–Nb (3.05 Å) and 9.6 Ru–Ru (3.05 Å) bonds per nm², for the two new faces together.", "The slab's two sides differ, so its energy and stress are their means, and any pair of numbers is in the order of the terminations.", "The slab is bare and stoichiometric. A learned potential (PET-OMat) chose its cut and starting positions, from which r²SCAN relaxed it, with its middle held. A reconstruction may have been missed, and no other thickness was tried."], "caution": "The crystal's structure or ground state is in some doubt; see the notes after the results.", "values": {"mean_surface_energy_J_per_m2": 2.52, "work_function_eV": [3.98, 4.03], "mean_tensile_surface_stress_averaged_over_directions_N_per_m": 2.6, "outer_atoms_move_out_from_slab_middle_A": [{"Nb": -0.15}, {"Ru": -0.21}], "moment_within_spheres_of_topmost_atoms_μB": [{"Ru": 0.39}, {"Ru": 0.05}], "their_moment_within_spheres_in_the_crystal_μB": [{"Ru": 0.37}, {"Ru": 0.37}]}, "structure": {"cell": {"a": 3.22, "c": 3.05}, "sites": [["Nb", "1a", 0, 0, 0], ["Ru", "1d", 0.5, 0.5, 0.5]], "relaxed_in": "r²SCAN", "starting_structure": "a calculated one from the Materials Project", "slab": {"atoms": 8, "thickness_A": 12.2, "surface_cell": {"a": 3.22, "b": 3.22, "gamma": 90.0}}}, "ground_state": {"method": "r²SCAN", "program": "dft", "energy_above_hull_meV_per_atom": 94, "magnetic_order": "ferromagnetic"}, "notes_on_the_results": {"notes": ["Another cut of this face gives 2.42 J/m².", "The remaining notes are on the crystal's structure and ground state.", "The crystal's relaxation began in space group Pm-3m with 2 atoms in the primitive cell, and didn't keep that symmetry.", "The crystal lies 94 meV per atom above another structure of this formula, one built by analogy with a form of Nb₅VRu₆, in space group Immm.", "DFT often gives a metal weak moments that the real one lacks, so this one's may not be real.", "The ground state leaves out spin–orbit coupling, which is strong on Ru, and can change or remove the moments, and with them the order and any gap."]}, "run_times": {"this_property": ["The learned potential PET-OMat, first guess at the structure, which DFT may not use (8 atoms): 8 s on 4 vCPUs (AMD EPYC).", "The learned potential PET-OMat, screening and relaxations of candidate slabs, 3 runs (at most 96 atoms): from 27 s (1 face) to 2.0 min (12 faces) on 16 vCPUs (AMD EPYC), summing to 3.3 min.", "r²SCAN relaxation in a fixed cell, 7 runs (spin-polarised, cell with vacuum): from 14 s (8 atoms, 144 k-points, 4 steps) to 2.9 min (32 atoms, 36 k-points, 5 steps) on 16 vCPUs (AMD EPYC), summing to 10 min.", "r²SCAN single point, 8 runs: from 11 s (8 atoms, 1,734 k-points, spin-polarised) to 1.9 min (32 atoms, 85 k-points, spin-polarised, cell with vacuum) on 16 vCPUs (AMD EPYC), summing to 4.6 min.", "r²SCAN single point, 2 runs (8 atoms): 32 s (289 k-points, spin-polarised, cell with vacuum) and 70 s (1,740 k-points) on 4 vCPUs (AMD EPYC).", "Together these used 4.9 vCPU-hours.", "These runs were for 5 cuts of its faces together."]}}